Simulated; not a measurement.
{"material": "amorphous Zn₀.₈Ta₀.₂O₁.₃ on monolayer WS₂", "family": "amorphous insulators on monolayer channels", "design": {"channel": "WS2", "host": "Zn", "guest": "Ta", "share": 0.2, "nitrogen": 0}, "what": "one periodic stack of amorphous Zn₀.₈Ta₀.₂O₁.₃ and monolayer WS₂, with two interfaces", "formula": "Ta12W12Zn48H8O82S24", "method": "A stack is periodic, with one perfect trigonal prismatic sheet of 12 formula units between the two faces of a film of the insulator. The film was melted and quenched alone by the learned potential PET-MAD, with every mass set to 25 u, and four hydrogens on each face, which extra anions balance (two H₂O in an oxide). Restraints kept it within 21 Å, the anions apart, and each hydrogen on an anion near its face. That potential, with D3's dispersion, laid the sheet on the film and set the stack's height. Then r²SCAN+rVV10 relaxed its atoms for up to about eight steps at Γ, and r²SCAN at one other k-point lined up the sheet and the film's middle by the potentials at their atoms. The insulator's edges are medians over 6 cells of the glass alone, which PET-MAD quenched and r²SCAN relaxed. They are from PBE0 with 1/ε∞ of exact exchange, in one snapshot of PET-MAD's zero-point and 300 K vibrations. The sheet is cut from the 2H crystal, as r²SCAN+rVV10 relaxes that. Its edges are the free sheet's in HSE06, each moved as spin–orbit coupling moves r²SCAN's. The code is our DFT code, but for the crystal, the spin–orbit shifts and the glass's ε∞, which are VASP's.", "check_against_measurements": {"summary": "This method failed its check, against 20 barriers for holes by photoemission on MoS₂ and WS₂ of one or more layers. A change of insulator was 1.31 eV off (root mean square), where 0.5 was allowed and predicting no change gives 1.28. The values were 1.0 eV off, and the worst, one each of TiO₂ and ZnO, 2.5 eV. Three changes of channel on silica were 0.95 eV off, against 0.57. Six conduction edges by internal photoemission were from 0.4 eV too low to 1.4 eV too high. These figures are from before hydrogen was tethered to the anions in the melt. The channel's gap, which the barrier for electrons subtracts, is unchecked, as are the density, the permittivity and the bonds.", "properties": {}}, "caveats": ["The barriers rest on the dipoles of the film's faces, which the potential and the assumed amount of hydrogen set, and the standard errors leave that out. The potential feels no long-range field, and nothing keeps a film unpolarised. So a stack's barriers are for the film's middle, between faces whose own can differ by 2 eV. An insulator that is grown on a sheet may meet it quite differently, and its screening of the sheet's gap isn't included.", "A stack has a gap if r²SCAN gives it over 0.3 eV at its one k-point. The others are averaged in, and the mean is unsound if they are the majority.", "By our own rule, a cell is partly crystallised if its cations' strongest Bragg peak is over half a perfect crystal's. Glassy ones have 0.15 to 0.4 of it, and some lie between.", "The hybrid's gaps of these glasses can miss those of real films by about 2 eV either way. Silica's is 9.9 eV against a measured 8.9 (Afanas'ev and Stesmans, 2000).", "The quick quench leaves defects in some films, such as molecules of water, or silicon with under four anions."], "this_stack": {"electron_barrier_ev": 1.556, "hole_barrier_ev": 0.62, "r2scan_gap_at_one_k_point_ev": 1.712}, "mean_of_all_stacks": {"electron_barrier_ev": 0.797, "hole_barrier_ev": 1.379, "percent_with_a_gap": 100.0}, "partly_crystallised": false, "strongest_bragg_peak_of_the_cations": 0.287, "closest_pair_across_without_hydrogen": {"atoms": "S–Zn", "angstrom": 2.36}, "hydrogens_on_no_anion": 0, "quench_ps": 15.9, "structure_from_learned_potential": {"lattice_angstrom": [[10.97, 0.0, 0.0], [-5.485, 9.5, 0.0], [0.0, 0.0, 26.928]], "sites_fractional": [["W", 0.2036, 0.7112, 0.06], ["S", 0.8694, 0.3753, 0.9998], ["S", 0.8687, 0.3749, 0.1164], ["W", 0.3694, 0.0429, 0.0594], ["S", 0.0384, 0.7085, 0.0007], ["S", 0.0348, 0.7089, 0.1169], ["W", 0.2027, 0.2096, 0.0579], ["S", 0.8713, 0.8762, 0.999], ["S", 0.8677, 0.8752, 0.1151], ["W", 0.3712, 0.5417, 0.0567], ["S", 0.0359, 0.2092, 0.9997], ["S", 0.0327, 0.2059, 0.1152], ["W", 0.5356, 0.877, 0.0572], ["S", 0.2002, 0.5435, 0.0019], ["S", 0.2044, 0.5398, 0.1159], ["W", 0.5366, 0.3757, 0.0575], ["S", 0.2036, 0.0425, 0.0006], ["S", 0.2011, 0.0436, 0.1166], ["W", 0.7042, 0.7084, 0.0563], ["S", 0.3689, 0.3746, 0.999], ["S", 0.3707, 0.3767, 0.1151], ["W", 0.8678, 0.0412, 0.057], ["S", 0.5355, 0.7097, 0.9986], ["S", 0.5389, 0.7106, 0.1128], ["W", 0.7022, 0.2089, 0.0579], ["S", 0.3676, 0.8772, 0.0015], ["S", 0.3715, 0.8766, 0.1174], ["W", 0.8693, 0.5416, 0.0582], ["S", 0.5345, 0.207, 0.0002], ["S", 0.5372, 0.211, 0.1167], ["W", 0.0361, 0.8755, 0.0582], ["S", 0.7037, 0.5407, 0.999], ["S", 0.7021, 0.5431, 0.1155], ["W", 0.0335, 0.3734, 0.0584], ["S", 0.7016, 0.0425, 0.9991], ["S", 0.7024, 0.0418, 0.1153], ["Ta", 0.7973, 0.3229, 0.7944], ["Zn", 0.7935, 0.9385, 0.4288], ["Zn", 0.5304, 0.5398, 0.2602], ["Zn", 0.506, 0.7234, 0.4752], ["Ta", 0.1421, 0.1958, 0.4489], ["Zn", 0.2849, 0.2031, 0.2394], ["O", 0.3617, 0.1619, 0.5848], ["Zn", 0.8889, 0.2623, 0.4224], ["Zn", 0.0993, 0.3976, 0.726], ["O", 0.6406, 0.4279, 0.5466], ["Zn", 0.078, 0.3483, 0.8306], ["Zn", 0.2103, 0.4855, 0.3096], ["O", 0.6878, 0.4512, 0.4322], ["Zn", 0.6495, 0.4856, 0.7051], ["O", 0.4402, 0.3716, 0.6984], ["O", 0.3649, 0.9522, 0.3437], ["Zn", 0.4554, 0.3007, 0.6334], ["O", 0.7079, 0.1949, 0.7443], ["O", 0.8297, 0.0278, 0.23], ["O", 0.2227, 0.6051, 0.6036], ["O", 0.1995, 0.0748, 0.7541], ["Ta", 0.6782, 0.3536, 0.3753], ["O", 0.7636, 0.4699, 0.7592], ["O", 0.6081, 0.8849, 0.3133], ["Zn", 0.0907, 0.6695, 0.5641], ["O", 0.7198, 0.752, 0.3885], ["Zn", 0.3639, 0.0791, 0.4089], ["O", 0.2944, 0.728, 0.8054], ["O", 0.8726, 0.2184, 0.8311], ["O", 0.4886, 0.787, 0.653], ["O", 0.1812, 0.5962, 0.3606], ["O", 0.8863, 0.4089, 0.3721], ["Zn", 0.5075, 0.5542, 0.5569], ["Ta", 0.7575, 0.8901, 0.2784], ["O", 0.6702, 0.676, 0.7165], ["O", 0.2967, 0.8837, 0.4386], ["Zn", 0.2626, 0.4822, 0.2014], ["Zn", 0.8824, 0.3393, 0.3009], ["Zn", 0.3821, 0.7443, 0.7292], ["O", 0.9037, 0.7498, 0.5757], ["O", 0.2543, 0.844, 0.5835], ["Zn", 0.2038, 0.9817, 0.5985], ["O", 0.8429, 0.9216, 0.6653], ["O", 0.9623, 0.4194, 0.6853], ["O", 0.124, 0.9033, 0.6644], ["O", 0.3545, 0.9071, 0.7213], ["Zn", 0.6529, 0.768, 0.6508], ["Zn", 0.9729, 0.2835, 0.5217], ["O", 0.7837, 0.145, 0.6333], ["O", 0.9034, 0.49, 0.2549], ["O", 0.0552, 0.745, 0.7569], ["O", 0.9452, 0.1168, 0.4044], ["Zn", 0.9412, 0.5669, 0.7168], ["Zn", 0.3559, 0.3181, 0.3425], ["Zn", 0.754, 0.2642, 0.6766], ["O", 0.4822, 0.3553, 0.2382], ["O", 0.0222, 0.7644, 0.3134], ["O", 0.0041, 0.4616, 0.7874], ["O", 0.6609, 0.3634, 0.6447], ["O", 0.8497, 0.6175, 0.6669], ["Zn", 0.6069, 0.0914, 0.4572], ["Ta", 0.3926, 0.7827, 0.5938], ["O", 0.8548, 0.8236, 0.4777], ["O", 0.7925, 0.2023, 0.4922], ["O", 0.4743, 0.2509, 0.3691], ["Zn", 0.6957, 0.0214, 0.5334], ["O", 0.6794, 0.2151, 0.2951], ["O", 0.5211, 0.9773, 0.5651], ["Zn", 0.5941, 0.2971, 0.2639], ["O", 0.9097, 0.9573, 0.32], ["O", 0.1473, 0.2932, 0.7774], ["O", 0.0433, 0.2813, 0.5859], ["O", 0.0328, 0.2966, 0.2988], ["Zn", 0.3309, 0.7872, 0.3813], ["O", 0.6005, 0.9188, 0.8664], ["O", 0.4493, 0.5949, 0.8666], ["O", 0.9817, 0.7315, 0.4102], ["O", 0.452, 0.6264, 0.2168], ["Zn", 0.2214, 0.5003, 0.4179], ["Zn", 0.323, 0.2936, 0.7567], ["O", 0.3209, 0.7408, 0.908], ["Zn", 0.0539, 0.1573, 0.3412], ["O", 0.0362, 0.1952, 0.6875], ["O", 0.0668, 0.0549, 0.5934], ["Ta", 0.9264, 0.105, 0.6313], ["O", 0.0036, 0.1007, 0.5002], ["O", 0.293, 0.2814, 0.4941], ["Zn", 0.1348, 0.5945, 0.9176], ["Zn", 0.5312, 0.6667, 0.3634], ["Zn", 0.9104, 0.8098, 0.3616], ["O", 0.4056, 0.6747, 0.413], ["O", 0.8049, 0.9589, 0.5697], ["Zn", 0.0441, 0.4421, 0.6201], ["O", 0.2236, 0.3228, 0.391], ["O", 0.5398, 0.7801, 0.7797], ["Ta", 0.4298, 0.7564, 0.8544], ["O", 0.854, 0.9573, 0.7835], ["Ta", 0.7008, 0.7682, 0.7756], ["O", 0.4403, 0.3711, 0.8139], ["O", 0.3657, 0.4112, 0.6013], ["Zn", 0.6396, 0.4574, 0.8209], ["O", 0.4586, 0.7086, 0.5452], ["O", 0.0845, 0.6698, 0.4934], ["Zn", 0.2073, 0.9524, 0.3046], ["Zn", 0.3517, 0.4837, 0.6623], ["O", 0.21, 0.1432, 0.3094], ["O", 0.6344, 0.9249, 0.4651], ["O", 0.1655, 0.0454, 0.4235], ["Zn", 0.0966, 0.6536, 0.812], ["Zn", 0.8501, 0.6238, 0.2791], ["Zn", 0.5163, 0.361, 0.4866], ["Zn", 0.0179, 0.6156, 0.3616], ["Zn", 0.5664, 0.0394, 0.3309], ["Zn", 0.7607, 0.0286, 0.831], ["O", 0.0129, 0.6331, 0.8771], ["Zn", 0.9236, 0.8079, 0.6501], ["O", 0.7003, 0.657, 0.8266], ["Ta", 0.7619, 0.5261, 0.5982], ["O", 0.921, 0.5036, 0.5837], ["O", 0.6867, 0.3242, 0.8455], ["Zn", 0.4548, 0.0972, 0.5421], ["Zn", 0.0054, 0.1931, 0.2355], ["Zn", 0.0263, 0.102, 0.7509], ["O", 0.6669, 0.1665, 0.3912], ["O", 0.728, 0.7086, 0.2609], ["O", 0.124, 0.9384, 0.5182], ["O", 0.2819, 0.0231, 0.2372], ["O", 0.1852, 0.2874, 0.2093], ["O", 0.4086, 0.5123, 0.319], ["O", 0.6453, 0.6176, 0.612], ["Ta", 0.1166, 0.8288, 0.4618], ["Zn", 0.7216, 0.6394, 0.4484], ["Ta", 0.1931, 0.913, 0.7273], ["O", 0.2862, 0.5497, 0.7119], ["O", 0.7027, 0.4787, 0.3227], ["O", 0.0814, 0.3585, 0.46], ["O", 0.1831, 0.5664, 0.2463], ["Zn", 0.2234, 0.2472, 0.5653], ["O", 0.1041, 0.4121, 0.8972], ["O", 0.5459, 0.5653, 0.4852], ["O", 0.4802, 0.1621, 0.4744], ["Ta", 0.9371, 0.9159, 0.5383], ["H", 0.0014, 0.535, 0.244], ["H", 0.5086, 0.6668, 0.1874], ["H", 0.2521, 0.6653, 0.2456], ["H", 0.2545, 0.9679, 0.2072], ["H", 0.0241, 0.3389, 0.9145], ["H", 0.5438, 0.6114, 0.859], ["H", 0.406, 0.4222, 0.8332], ["H", 0.9986, 0.708, 0.8883]]}, "structure_after_r2scan": {"lattice_angstrom": [[10.97, 0.0, 0.0], [-5.485, 9.5, 0.0], [0.0, 0.0, 26.928]], "sites_fractional": [["W", 0.1631, 0.767, 0.0561], ["S", 0.8294, 0.4308, 0.9975], ["S", 0.8284, 0.4306, 0.1147], ["W", 0.3295, 0.0985, 0.0556], ["S", 0.9959, 0.7647, 0.9976], ["S", 0.9961, 0.7655, 0.1144], ["W", 0.1621, 0.2641, 0.0557], ["S", 0.8292, 0.9316, 0.9973], ["S", 0.8293, 0.9305, 0.114], ["W", 0.3321, 0.5998, 0.0555], ["S", 0.9944, 0.2635, 0.9982], ["S", 0.9954, 0.2633, 0.1146], ["W", 0.4962, 0.9316, 0.0553], ["S", 0.1616, 0.598, 0.9999], ["S", 0.1636, 0.5987, 0.114], ["W", 0.4966, 0.431, 0.0556], ["S", 0.1627, 0.0983, 0.9971], ["S", 0.1624, 0.0975, 0.1138], ["W", 0.6628, 0.7649, 0.0555], ["S", 0.3298, 0.4313, 0.9972], ["S", 0.329, 0.4316, 0.1128], ["W", 0.8284, 0.0971, 0.056], ["S", 0.4975, 0.7657, 0.9968], ["S", 0.4971, 0.7666, 0.1139], ["W", 0.6627, 0.2647, 0.0558], ["S", 0.3294, 0.9323, 0.9973], ["S", 0.3303, 0.9326, 0.114], ["W", 0.8301, 0.5976, 0.0559], ["S", 0.4966, 0.2648, 0.9972], ["S", 0.4958, 0.2644, 0.1141], ["W", 0.996, 0.9314, 0.0556], ["S", 0.6635, 0.5977, 0.9974], ["S", 0.6632, 0.598, 0.1137], ["W", 0.9939, 0.4295, 0.0566], ["S", 0.6629, 0.0983, 0.9972], ["S", 0.662, 0.0976, 0.1142], ["Ta", 0.8183, 0.3359, 0.8086], ["Zn", 0.8073, 0.9234, 0.4288], ["Zn", 0.553, 0.5209, 0.2667], ["Zn", 0.5239, 0.7064, 0.475], ["Ta", 0.1549, 0.186, 0.4496], ["Zn", 0.2925, 0.1784, 0.241], ["O", 0.3728, 0.1342, 0.5886], ["Zn", 0.9005, 0.2496, 0.4242], ["Zn", 0.1111, 0.3697, 0.7241], ["O", 0.636, 0.3868, 0.5496], ["Zn", 0.0912, 0.3398, 0.8319], ["Zn", 0.2201, 0.4698, 0.3111], ["O", 0.6878, 0.4202, 0.4339], ["Zn", 0.6547, 0.472, 0.7088], ["O", 0.4476, 0.3501, 0.701], ["O", 0.3748, 0.9345, 0.3443], ["Zn", 0.4591, 0.2678, 0.6383], ["O", 0.7261, 0.1848, 0.7609], ["O", 0.8371, 0.0091, 0.2304], ["O", 0.2145, 0.6085, 0.6089], ["O", 0.225, 0.057, 0.7588], ["Ta", 0.6805, 0.3277, 0.376], ["O", 0.7625, 0.4511, 0.763], ["O", 0.6127, 0.8578, 0.3137], ["Zn", 0.086, 0.6736, 0.569], ["O", 0.7295, 0.7391, 0.3903], ["Zn", 0.3611, 0.0528, 0.4091], ["O", 0.2931, 0.7882, 0.7992], ["O", 0.8847, 0.224, 0.843], ["O", 0.5, 0.7558, 0.6448], ["O", 0.1846, 0.5763, 0.3611], ["O", 0.89, 0.3853, 0.373], ["Zn", 0.5177, 0.5306, 0.5548], ["Ta", 0.7653, 0.8698, 0.2782], ["O", 0.6651, 0.6602, 0.7119], ["O", 0.2654, 0.8494, 0.4341], ["Zn", 0.298, 0.4515, 0.2073], ["Zn", 0.8903, 0.3167, 0.3025], ["Zn", 0.3958, 0.7283, 0.7106], ["O", 0.9572, 0.7668, 0.5815], ["O", 0.2736, 0.8473, 0.5766], ["Zn", 0.2131, 0.9646, 0.6118], ["O", 0.8606, 0.9034, 0.6656], ["O", 0.9686, 0.3993, 0.6921], ["O", 0.1332, 0.8854, 0.6747], ["O", 0.3699, 0.8887, 0.7063], ["Zn", 0.6765, 0.7578, 0.6424], ["Zn", 0.9852, 0.2724, 0.5233], ["O", 0.7822, 0.1082, 0.6517], ["O", 0.9219, 0.4718, 0.2557], ["O", 0.0494, 0.728, 0.756], ["O", 0.9548, 0.1048, 0.4061], ["Zn", 0.9459, 0.5481, 0.7207], ["Zn", 0.3639, 0.3026, 0.3439], ["Zn", 0.7613, 0.2408, 0.69], ["O", 0.4892, 0.3346, 0.2405], ["O", 0.0343, 0.7485, 0.3158], ["O", 0.0161, 0.4706, 0.7973], ["O", 0.6634, 0.3283, 0.6502], ["O", 0.8462, 0.5872, 0.6692], ["Zn", 0.6158, 0.0719, 0.4583], ["Ta", 0.3962, 0.7611, 0.5887], ["O", 0.8923, 0.8164, 0.4799], ["O", 0.8028, 0.1884, 0.4919], ["O", 0.4783, 0.2286, 0.3685], ["Zn", 0.7138, 0.0088, 0.533], ["O", 0.689, 0.1894, 0.293], ["O", 0.5311, 0.9479, 0.5609], ["Zn", 0.6016, 0.2754, 0.2659], ["O", 0.9153, 0.9429, 0.3207], ["O", 0.1531, 0.2733, 0.7795], ["O", 0.0205, 0.2645, 0.5917], ["O", 0.0444, 0.2793, 0.2993], ["Zn", 0.3319, 0.7685, 0.3825], ["O", 0.6059, 0.9504, 0.8483], ["O", 0.4362, 0.6181, 0.855], ["O", 0.9558, 0.6916, 0.4111], ["O", 0.4877, 0.6052, 0.2134], ["Zn", 0.233, 0.4889, 0.419], ["Zn", 0.3345, 0.2731, 0.761], ["O", 0.3453, 0.7791, 0.9015], ["Zn", 0.0637, 0.1402, 0.3434], ["O", 0.0623, 0.1806, 0.6882], ["O", 0.0913, 0.057, 0.5953], ["Ta", 0.9347, 0.0925, 0.6348], ["O", 0.0206, 0.1004, 0.5031], ["O", 0.3142, 0.2663, 0.4925], ["Zn", 0.1765, 0.6118, 0.9125], ["Zn", 0.5413, 0.6626, 0.3635], ["Zn", 0.9164, 0.7926, 0.3602], ["O", 0.4143, 0.6634, 0.4138], ["O", 0.8237, 0.9517, 0.5723], ["Zn", 0.0459, 0.435, 0.6243], ["O", 0.2328, 0.3123, 0.3915], ["O", 0.5322, 0.778, 0.7695], ["Ta", 0.4356, 0.792, 0.8419], ["O", 0.854, 0.9575, 0.7743], ["Ta", 0.6967, 0.7694, 0.767], ["O", 0.4491, 0.3672, 0.8183], ["O", 0.3811, 0.3916, 0.6015], ["Zn", 0.6513, 0.4696, 0.8238], ["O", 0.433, 0.6628, 0.5408], ["O", 0.0655, 0.6558, 0.4979], ["Zn", 0.2172, 0.9354, 0.3072], ["Zn", 0.3647, 0.4598, 0.6629], ["O", 0.2177, 0.1257, 0.3101], ["O", 0.6501, 0.9079, 0.4662], ["O", 0.1649, 0.0345, 0.419], ["Zn", 0.0935, 0.6645, 0.8173], ["Zn", 0.8676, 0.604, 0.2806], ["Zn", 0.5294, 0.3297, 0.4873], ["Zn", 0.0203, 0.5933, 0.3657], ["Zn", 0.5739, 0.0171, 0.3305], ["Zn", 0.7619, 0.0555, 0.8051], ["O", 0.0341, 0.6509, 0.8849], ["Zn", 0.9351, 0.7815, 0.6554], ["O", 0.6946, 0.6642, 0.82], ["Ta", 0.7542, 0.4808, 0.6025], ["O", 0.9226, 0.487, 0.585], ["O", 0.7237, 0.3668, 0.8587], ["Zn", 0.4163, 0.0325, 0.5385], ["Zn", 0.0148, 0.1737, 0.2377], ["Zn", 0.0472, 0.0792, 0.7503], ["O", 0.6686, 0.1435, 0.3909], ["O", 0.7476, 0.6911, 0.2629], ["O", 0.1478, 0.945, 0.5151], ["O", 0.292, 0.0003, 0.2388], ["O", 0.1904, 0.2554, 0.2071], ["O", 0.4208, 0.4988, 0.3201], ["O", 0.6713, 0.6057, 0.6049], ["Ta", 0.0934, 0.8063, 0.4627], ["Zn", 0.7451, 0.6234, 0.4475], ["Ta", 0.2195, 0.8903, 0.7352], ["O", 0.2941, 0.5282, 0.7102], ["O", 0.7101, 0.4536, 0.3216], ["O", 0.0953, 0.3478, 0.4617], ["O", 0.2109, 0.5432, 0.2433], ["Zn", 0.2575, 0.2222, 0.5637], ["O", 0.126, 0.4216, 0.897], ["O", 0.5741, 0.5585, 0.4859], ["O", 0.4747, 0.1227, 0.4739], ["Ta", 0.9674, 0.9185, 0.5418], ["H", 0.019, 0.5148, 0.2443], ["H", 0.5476, 0.6173, 0.1853], ["H", 0.2766, 0.643, 0.2417], ["H", 0.2631, 0.9399, 0.2101], ["H", 0.0326, 0.3608, 0.9102], ["H", 0.5273, 0.6258, 0.8476], ["H", 0.4112, 0.4224, 0.8324], ["H", 0.0423, 0.7364, 0.898]]}, "definitions": "The barrier for holes is the channel's valence edge less the insulator's, and that for electrons is the insulator's conduction edge less the channel's. By our own rule, the glass's valence edge passes over one filled level for every 20 anions, which in oxides usually puts it 0.2 to 0.7 eV under the highest, and with nitrogen can put it further. Its conduction edge passes over up to as many empty levels that are spread over fewer than ten atoms.", "run_times": ["r²SCAN and HSE06 on the channel in our DFT code, 2 runs (3 to 12 atoms): 22 to 28 s each on 16 vCPUs (AMD EPYC, Intel Xeon).", "melt, quench and vibrations of the glass with PET-MAD, 6 runs (115 atoms): 2,824 to 3,117 s each on 4 vCPUs (AMD EPYC).", "r²SCAN relaxation of the glass in our DFT code, 6 runs (115 atoms): 147 to 1,244 s each on 16 vCPUs (AMD EPYC, Intel Xeon).", "levels of the glass in our DFT code, once with HSE06 and twice with dielectric-dependent PBE0, 6 runs (115 atoms): 307 to 850 s each on 16 vCPUs (AMD EPYC, Intel Xeon).", "melt and quench of the film with PET-MAD, 16 runs (150 atoms): 2,291 to 3,642 s each on 4 vCPUs (AMD EPYC).", "relaxation of the sheet on the film with PET-MAD and D3, 16 runs (186 atoms): 314 to 884 s each on 4 vCPUs (AMD EPYC, Intel Xeon).", "r²SCAN+rVV10 relaxation of the stack in our DFT code, 16 runs (186 atoms): 72 to 226 s each on 16 vCPUs (AMD EPYC, Intel Xeon)."]}